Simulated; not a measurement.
{"formula": "Ca3AsCl3", "space_group": "Pm-3m", "property": "point defect", "of": {"defect": "interstitial Ca"}, "method": {"name": "HSE06 supercell at one k-point, with the atoms held where r²SCAN+rVV10 left them after a search in PBEsol, and corrected for its size", "program": "VASP 6.6.1, with our DFT code for the band gap and the permittivities, and pydefect 0.10.1 for the correction", "known_error": "This sort of defect wasn't checked systematically, but donors' levels deeper than 0.1 eV were 0.3 eV from measured ones on average, and anion vacancies' 0.5 eV."}, "notes": ["Only a few of its possible places were calculated, so a lower one may have been missed. Only the nearest neighbours are listed, so longer bonds may be left out.", "The remaining notes are on the crystal's structure and ground state.", "The gap in r²SCAN+rVV10 is typically 20 to 30% too narrow, by our tests."], "caution": "Some of these results are doubtful; see the notes after them.", "values": {"host_band_gap_eV": 2.73, "stable_charges": null, "transition_levels": [{"charges": "+2/+1", "above_valence_band_eV": null, "below_conduction_band_eV": null}, {"charges": "+1/0", "above_valence_band_eV": null, "below_conduction_band_eV": null}]}, "structure": {"cell": {"a": 5.716}, "sites": [["Ca", "3c", 0, 0.5, 0.5], ["As", "1b", 0.5, 0.5, 0.5], ["Cl", "3d", 0.5, 0, 0]], "relaxed_in": "r²SCAN+rVV10", "starting_structure": "a calculated one from the Materials Project"}, "ground_state": {"method": "r²SCAN+rVV10", "program": "our DFT code", "energy_above_hull_meV_per_atom": 0, "magnetic_order": "none"}, "notes_on_the_results": {"notes": ["Charges from +2 to 0 were calculated, in a supercell of 56 atoms whose images lie 11.4 Å apart. There, at one k-point, VASP relaxed five defect structures with PBEsol, and then, with r²SCAN+rVV10, the best at each charge that the defect held. A relaxation stops, often at its first step in the second functional, once it is predicted to gain under 4 meV more in the first or 8 meV in the second, and that gain is counted. One that runs out of steps may have up to 50 meV left. The size correction (after Kumagai and Oba) uses a static permittivity of 9.4.", "VASP then ran HSE06 on two of the defect's structures and on the perfect cell, with the atoms held. Those are the states that were stable in r²SCAN or might become so, and the hybrid hasn't tested any other charge. The valence-band top is the perfect cell's highest level, moved by r²SCAN's step from its k-point to the true top, and the gap of 2.7 eV is HSE06's by our DFT code.", "As the Fermi level rises through the gap, the defect's charge seems to go from +2 to +1, then 0. (+2/+1) isn't settled: at a charge of +1, no state was found that holds its electron, but with a calculated band mass of 0.65 free-electron masses that would be bound too tightly for a hydrogen-like model. (+1/0) isn't settled: at a charge of +1, no state was found that holds its electron, but with a calculated band mass of 0.65 free-electron masses that would be bound too tightly for a hydrogen-like model. It isn't known whether the defect can turn negative.", "Counting from the valence-band top, the study from r²SCAN+rVV10's energies, in the same gap, has (+2/+1) not settled; (+1/0) not settled. Not all of that study's levels are settled.", "At a charge of +2, it has 6 Cl at 2.74 Å.", "In HSE06 some of the charge is in a band at a charge of +1, so that state is left out.", "These further numbers aren't settled. A state at a charge of +1 isn't counted, since some of the charge is in a band. If it is counted, then by HSE06's own states, at +2 and +1, (+2/+1) lies 0.25 eV below the conduction-band bottom. The energy of so spread an electron depends on the cell. At its one k-point, the perfect crystal's lowest empty level lies 0.36 eV above the conduction-band bottom, and the electron gains up to 0.09 eV by exchange with itself.", "HSE06 often makes so wide a gap too narrow, by a few tenths of an eV or, in the widest, by over 2 eV, so levels may lie further from one edge or both than is given, and one just inside the true gap may be missed."]}, "run_times": {"this_property": ["Our DFT code, r²SCAN single point, 2 runs (7 atoms): 3 s (54 k-points) and 5 s (256 k-points) on 4 vCPUs (Intel Xeon).", "Our DFT code, r²SCAN single point with band energies, 3 runs (7 atoms): from 3 s (54 k-points, bands at 3 k-points) to 6 s (54 k-points, bands at 36 k-points) on 4 vCPUs (Intel Xeon), summing to 13 s.", "Our DFT code, HSE06 single point (7 atoms, 54 k-points): 40 s on 16 vCPUs (Intel Xeon).", "Our DFT code, r²SCAN DFPT Γ-point phonons, permittivity and Born charges with their ground state (7 atoms, 5×5×5 k-mesh, 6×6×6 k-mesh for the field's response in a reduced basis): 52 s on 16 vCPUs (Intel Xeon).", "pydefect, finite-size charge corrections, 6 runs: 1 to 2 s each on 4 vCPUs (AMD EPYC), summing to 11 s.", "Its runs, timed or not, include those on the perfect crystal, and the semilocal search for the defect's structures."]}}